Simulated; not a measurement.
{"series": "Guests making the same hops into vacancies of amorphous Hf₄₁Si₁₁N₄₈: hop 4, between sites of Hf", "what_changes": "the guest", "about": "These values are gathered from the members' own records, and the series may have further members that aren't given here. A pair of members is compared in the methods that have both. The methods disagree on it if two put it in opposite orders, each by more than any stated margin, and it's otherwise too close to tell if one is within that margin. Signs are counted likewise. A percentage is null where the mean size is within the margin. Agreement between methods doesn't show that they're right.", "quantities": [{"quantity": "the energy of putting the guest on that site, against both elements, in eV", "methods_and_checks": ["Plane-wave PAW DFT, on paths that a learned potential proposed, in cells of 100 to 120 atoms that learned potentials quenched. The other methods are single points on them, and PBEsol's and RPBE's are scaled to their own volumes. This sort of host hasn't been checked. In metallic glasses, changes between guests in the main method's mean activation over the host's own atom missed those in measured activation energies of diffusion by 105% of their size. Sites differ, and one guest's barriers in one host scatter by a median 60% of their mean."], "members": [{"member": "Li", "r²SCAN": 1.4, "PBEsol": 1.58, "RPBE": 1.11}, {"member": "Be", "r²SCAN": 1.68, "PBEsol": 2.0, "RPBE": 1.39}, {"member": "B", "note": "With no vacancy beside it, the guest slid 1.2 Å off the site.", "r²SCAN": 2.39, "PBEsol": 2.5, "RPBE": 1.96}, {"member": "Na", "r²SCAN": 2.28, "PBEsol": 2.55, "RPBE": 2.15}, {"member": "Mg", "r²SCAN": 1.23, "PBEsol": 1.52, "RPBE": 1.12}, {"member": "Al", "r²SCAN": 1.55, "PBEsol": 1.77, "RPBE": 1.37}, {"member": "Si", "r²SCAN": 2.45, "PBEsol": 2.49, "RPBE": 2.18}, {"member": "P", "r²SCAN": 3.75, "PBEsol": 3.66, "RPBE": 3.37}, {"member": "K", "r²SCAN": 3.95, "PBEsol": 4.16, "RPBE": 3.88}, {"member": "Ti", "r²SCAN": 0.54, "PBEsol": 0.5, "RPBE": 0.46}, {"member": "V", "r²SCAN": 1.62, "PBEsol": 2.18, "RPBE": 1.78}, {"member": "Cr"}, {"member": "Mn"}, {"member": "Fe"}, {"member": "Co"}, {"member": "Ni"}, {"member": "Cu", "r²SCAN": 3.73, "PBEsol": 3.78, "RPBE": 3.34}, {"member": "Zn", "r²SCAN": 3.25, "PBEsol": 3.5, "RPBE": 3.0}, {"member": "Ga", "r²SCAN": 3.59, "PBEsol": 3.66, "RPBE": 3.3}, {"member": "Ge", "PBEsol": 4.25, "RPBE": 3.93}, {"member": "Y", "r²SCAN": 0.0, "PBEsol": 0.04, "RPBE": -0.06}, {"member": "Zr", "r²SCAN": 0.09, "PBEsol": 0.05, "RPBE": 0.03}, {"member": "Nb", "r²SCAN": 1.91, "PBEsol": 1.73, "RPBE": 1.69}, {"member": "Mo", "r²SCAN": 3.46, "PBEsol": 3.26, "RPBE": 3.16}, {"member": "Ru", "RPBE": 4.27}, {"member": "Rh", "r²SCAN": 2.45, "PBEsol": 2.71, "RPBE": 2.24}, {"member": "Pd", "r²SCAN": 3.46, "PBEsol": 3.5, "RPBE": 3.11}, {"member": "Ag", "r²SCAN": 4.29, "PBEsol": 4.47, "RPBE": 3.92}, {"member": "In", "r²SCAN": 4.41, "PBEsol": 4.53, "RPBE": 4.29}, {"member": "Sn", "PBEsol": 5.34, "RPBE": 5.17}, {"member": "Sb", "r²SCAN": 3.75, "PBEsol": 3.76, "RPBE": 3.51}, {"member": "La", "r²SCAN": 1.46, "PBEsol": 1.4, "RPBE": 1.21}, {"member": "Ta", "r²SCAN": 1.76, "PBEsol": 1.59, "RPBE": 1.48}, {"member": "W", "r²SCAN": 3.91, "PBEsol": 3.56, "RPBE": 3.54}, {"member": "Re", "r²SCAN": 4.7, "PBEsol": 4.48, "RPBE": 4.36}, {"member": "Ir", "r²SCAN": 2.87, "PBEsol": 3.09, "RPBE": 2.64}, {"member": "Pt", "r²SCAN": 3.31, "PBEsol": 3.4, "RPBE": 3.0}, {"member": "Au", "r²SCAN": 4.44, "PBEsol": 4.58, "RPBE": 3.93}, {"member": "Bi", "r²SCAN": 4.4, "PBEsol": 4.36, "RPBE": 4.1}]}, {"quantity": "the guest's binding to the vacancy, positive where they attract, in eV", "methods_and_checks": ["Plane-wave PAW DFT, on paths that a learned potential proposed, in cells of 100 to 120 atoms that learned potentials quenched. The other methods are single points on them, and PBEsol's and RPBE's are scaled to their own volumes. This sort of host hasn't been checked. In metallic glasses, changes between guests in the main method's mean activation over the host's own atom missed those in measured activation energies of diffusion by 105% of their size. Sites differ, and one guest's barriers in one host scatter by a median 60% of their mean."], "members": [{"member": "Li", "r²SCAN": -1.05, "PBEsol": -1.13, "RPBE": -0.85}, {"member": "Be", "note": "The guest's places with and without the vacancy are 1.7 Å apart, so the difference between two sites might count as binding."}, {"member": "B", "note": "The guest's places with and without the vacancy are 2.0 Å apart, so the difference between two sites would count as binding."}, {"member": "Na", "r²SCAN": -0.71, "PBEsol": -0.8, "RPBE": -0.53}, {"member": "Mg", "r²SCAN": -0.62, "PBEsol": -0.56, "RPBE": -0.48}, {"member": "Al", "note": "The guest's places with and without the vacancy are 1.2 Å apart, so the difference between two sites might count as binding."}, {"member": "Si", "note": "The guest's places with and without the vacancy are 1.5 Å apart, so the difference between two sites might count as binding."}, {"member": "P", "note": "The guest's places with and without the vacancy are 1.4 Å apart, so the difference between two sites might count as binding."}, {"member": "K", "note": "Its record lists a doubt.", "r²SCAN": -0.25, "PBEsol": -0.29, "RPBE": -0.21}, {"member": "Ti", "r²SCAN": -0.44, "PBEsol": -0.39, "RPBE": -0.36}, {"member": "V", "r²SCAN": -0.83, "PBEsol": -0.79, "RPBE": -0.72}, {"member": "Cr"}, {"member": "Mn"}, {"member": "Fe"}, {"member": "Co"}, {"member": "Ni"}, {"member": "Cu", "note": "Its record lists a doubt.", "r²SCAN": -1.14, "PBEsol": -1.24, "RPBE": -0.93}, {"member": "Zn", "note": "The guest's places with and without the vacancy are 2.8 Å apart, so the difference between two sites would count as binding."}, {"member": "Ga", "note": "The guest's places with and without the vacancy are 1.1 Å apart, so the difference between two sites might count as binding."}, {"member": "Ge", "PBEsol": -0.61, "RPBE": -0.55}, {"member": "Y", "r²SCAN": 0.19, "PBEsol": 0.16, "RPBE": 0.16}, {"member": "Zr", "r²SCAN": 0.06, "PBEsol": 0.04, "RPBE": 0.02}, {"member": "Nb", "r²SCAN": -0.39, "PBEsol": -0.29, "RPBE": -0.39}, {"member": "Mo", "note": "Its record lists a doubt.", "PBEsol": -0.16, "RPBE": -0.64}, {"member": "Ru", "PBEsol": -0.36, "RPBE": -0.37}, {"member": "Rh", "note": "The guest's places with and without the vacancy are 1.3 Å apart, so the difference between two sites might count as binding."}, {"member": "Pd", "note": "Its record lists a doubt.", "r²SCAN": -1.24, "PBEsol": -1.2, "RPBE": -1.08}, {"member": "Ag", "note": "The guest's places with and without the vacancy are 3.9 Å apart, so the difference between two sites would count as binding."}, {"member": "In", "r²SCAN": -0.13, "PBEsol": -0.08, "RPBE": -0.08}, {"member": "Sn", "PBEsol": 0.18, "RPBE": 0.09}, {"member": "Sb", "r²SCAN": -2.31, "PBEsol": -1.87, "RPBE": -1.91}, {"member": "La", "r²SCAN": 0.46, "PBEsol": 0.46, "RPBE": 0.4}, {"member": "Ta", "r²SCAN": -0.14, "PBEsol": -0.02, "RPBE": -0.18}, {"member": "W", "r²SCAN": -0.72, "PBEsol": -0.4}, {"member": "Re", "note": "Its record lists a doubt.", "r²SCAN": -0.85, "PBEsol": -0.57, "RPBE": -0.68}, {"member": "Ir", "note": "The guest's places with and without the vacancy are 1.3 Å apart, so the difference between two sites might count as binding."}, {"member": "Pt", "note": "Its record lists a doubt.", "r²SCAN": -0.88, "PBEsol": -1.27, "RPBE": -0.72}, {"member": "Au", "note": "The guest's places with and without the vacancy are 2.4 Å apart, so the difference between two sites would count as binding."}, {"member": "Bi", "r²SCAN": -1.84, "PBEsol": -1.44, "RPBE": -1.49}]}, {"quantity": "the hop's barrier, in eV", "methods_and_checks": ["Plane-wave PAW DFT, on paths that a learned potential proposed, in cells of 100 to 120 atoms that learned potentials quenched. The other methods are single points on them, and PBEsol's and RPBE's are scaled to their own volumes. This sort of host hasn't been checked. In metallic glasses, changes between guests in the main method's mean activation over the host's own atom missed those in measured activation energies of diffusion by 105% of their size. Sites differ, and one guest's barriers in one host scatter by a median 60% of their mean."], "members": [{"member": "Li", "r²SCAN": 0.08, "PBEsol": 0.07, "RPBE": 0.06}, {"member": "Be", "r²SCAN": 0.57, "RPBE": 0.56}, {"member": "B", "r²SCAN": 1.25, "PBEsol": 1.21, "RPBE": 1.15}, {"member": "Na", "r²SCAN": 0.43, "PBEsol": 0.39, "RPBE": 0.33}, {"member": "Mg", "r²SCAN": 0.44, "PBEsol": 0.45, "RPBE": 0.37}, {"member": "Al", "note": "Its record lists a doubt.", "r²SCAN": 0.24, "PBEsol": 0.36, "RPBE": 0.25}, {"member": "Si", "note": "Its record lists a doubt.", "r²SCAN": 0.45, "PBEsol": 0.18}, {"member": "P", "r²SCAN": 0.89, "PBEsol": 0.78, "RPBE": 0.82}, {"member": "K", "note": "Its record lists a doubt.", "r²SCAN": 0.14, "PBEsol": 0.13, "RPBE": 0.08}, {"member": "Ti", "r²SCAN": 0.79, "PBEsol": 0.79, "RPBE": 0.69}, {"member": "V", "r²SCAN": 0.79, "PBEsol": 0.41, "RPBE": 0.54}, {"member": "Cr"}, {"member": "Mn"}, {"member": "Fe"}, {"member": "Co"}, {"member": "Ni"}, {"member": "Cu", "note": "Its record lists a doubt.", "r²SCAN": 0.08, "PBEsol": 0.08, "RPBE": 0.08}, {"member": "Zn", "note": "From both sites the guest relaxed to within 1 Å of one place, so it makes no hop between them."}, {"member": "Ga", "r²SCAN": 0.06, "PBEsol": 0.03, "RPBE": 0.05}, {"member": "Ge", "r²SCAN": 0.65, "PBEsol": 0.5, "RPBE": 0.55}, {"member": "Y", "r²SCAN": 1.66, "PBEsol": 1.7, "RPBE": 1.48}, {"member": "Zr", "r²SCAN": 1.85, "PBEsol": 1.84, "RPBE": 1.52}, {"member": "Nb", "r²SCAN": 1.07, "PBEsol": 1.09, "RPBE": 0.86}, {"member": "Mo", "note": "Its record lists a doubt.", "r²SCAN": 0.93, "PBEsol": 1.26, "RPBE": 0.75}, {"member": "Ru", "r²SCAN": 0.86, "RPBE": 0.75}, {"member": "Rh", "note": "The guest hardly rests at its start, as its path rises by under 0.05 eV, on the band or in the single points."}, {"member": "Pd", "note": "Its record lists a doubt.", "r²SCAN": 0.3, "PBEsol": 0.33, "RPBE": 0.26}, {"member": "Ag", "note": "From both sites the guest relaxed to within 1 Å of one place, so it makes no hop between them."}, {"member": "In", "r²SCAN": 0.35, "PBEsol": 0.3, "RPBE": 0.24}, {"member": "Sn", "r²SCAN": 0.64, "PBEsol": 0.55}, {"member": "Sb", "r²SCAN": 0.37, "PBEsol": 0.29, "RPBE": 0.34}, {"member": "La", "r²SCAN": 0.83, "PBEsol": 0.98, "RPBE": 0.81}, {"member": "Hf", "r²SCAN": 1.84, "PBEsol": 1.82, "RPBE": 1.55}, {"member": "Ta", "r²SCAN": 1.34, "PBEsol": 1.38, "RPBE": 1.16}, {"member": "W", "r²SCAN": 0.77, "PBEsol": 0.8, "RPBE": 0.72}, {"member": "Re", "note": "Its record lists a doubt.", "r²SCAN": 0.45, "PBEsol": 0.59, "RPBE": 0.38}, {"member": "Ir", "note": "Its record lists a doubt.", "r²SCAN": 0.22, "PBEsol": 0.33, "RPBE": 0.17}, {"member": "Pt", "note": "Its record lists a doubt.", "r²SCAN": 1.56, "PBEsol": 1.41, "RPBE": 1.38}, {"member": "Au", "note": "The guest hardly rests at its start, as its path rises by under 0.05 eV, on the band or in the single points."}, {"member": "Bi", "r²SCAN": 0.23, "PBEsol": 0.15, "RPBE": 0.24}]}, {"quantity": "the energy of forming the vacancy beside the guest and making the hop, over that for the host's own atom, in eV", "methods_and_checks": ["Plane-wave PAW DFT, on paths that a learned potential proposed, in cells of 100 to 120 atoms that learned potentials quenched. The other methods are single points on them, and PBEsol's and RPBE's are scaled to their own volumes. This sort of host hasn't been checked. In metallic glasses, changes between guests in the main method's mean activation over the host's own atom missed those in measured activation energies of diffusion by 105% of their size. Sites differ, and one guest's barriers in one host scatter by a median 60% of their mean."], "members": [{"member": "Li", "r²SCAN": -0.71, "PBEsol": -0.62, "RPBE": -0.63}, {"member": "Be", "note": "The guest's places with and without the vacancy are 1.7 Å apart, so the difference between two sites might count as binding."}, {"member": "B", "note": "The guest's places with and without the vacancy are 2.0 Å apart, so the difference between two sites would count as binding."}, {"member": "Na", "r²SCAN": -0.7, "PBEsol": -0.63, "RPBE": -0.68}, {"member": "Mg", "r²SCAN": -0.77, "PBEsol": -0.81, "RPBE": -0.7}, {"member": "Al", "note": "The guest's places with and without the vacancy are 1.2 Å apart, so the difference between two sites might count as binding."}, {"member": "Si", "note": "The guest's places with and without the vacancy are 1.5 Å apart, so the difference between two sites might count as binding."}, {"member": "P", "note": "The guest's places with and without the vacancy are 1.4 Å apart, so the difference between two sites might count as binding."}, {"member": "K", "note": "Its record lists a doubt.", "r²SCAN": -1.44, "PBEsol": -1.39, "RPBE": -1.26}, {"member": "Ti", "r²SCAN": -0.6, "PBEsol": -0.64}, {"member": "V", "r²SCAN": -0.22, "PBEsol": -0.62, "RPBE": -0.29}, {"member": "Cr"}, {"member": "Mn"}, {"member": "Fe"}, {"member": "Co"}, {"member": "Ni"}, {"member": "Cu", "note": "Its record lists a doubt.", "r²SCAN": -0.62, "PBEsol": -0.5, "RPBE": -0.53}, {"member": "Zn", "note": "From both sites the guest relaxed to within 1 Å of one place, so it makes no hop between them."}, {"member": "Ga", "note": "The guest's places with and without the vacancy are 1.1 Å apart, so the difference between two sites might count as binding."}, {"member": "Ge", "PBEsol": -0.7, "RPBE": -0.45}, {"member": "Y", "r²SCAN": -0.37, "PBEsol": -0.28, "RPBE": -0.23}, {"member": "Zr", "r²SCAN": -0.05, "PBEsol": -0.03, "RPBE": -0.05}, {"member": "Nb", "r²SCAN": -0.37, "PBEsol": -0.44, "RPBE": -0.3}, {"member": "Mo", "note": "Its record lists a doubt.", "r²SCAN": -0.25, "PBEsol": -0.4, "RPBE": -0.15}, {"member": "Ru", "PBEsol": -0.8, "RPBE": -0.43}, {"member": "Rh", "note": "The guest hardly rests at its start, as its path rises by under 0.05 eV, on the band or in the single points."}, {"member": "Pd", "note": "Its record lists a doubt.", "r²SCAN": -0.3, "PBEsol": -0.29, "RPBE": -0.21}, {"member": "Ag", "note": "From both sites the guest relaxed to within 1 Å of one place, so it makes no hop between them."}, {"member": "In", "r²SCAN": -1.35, "PBEsol": -1.44, "RPBE": -1.23}, {"member": "Sn", "PBEsol": -1.46, "RPBE": -1.14}, {"member": "Sb", "r²SCAN": 0.85, "PBEsol": 0.35, "RPBE": 0.71}, {"member": "La", "r²SCAN": -1.47, "PBEsol": -1.3, "RPBE": -1.14}, {"member": "Ta", "r²SCAN": -0.35, "PBEsol": -0.42, "RPBE": -0.21}, {"member": "W", "r²SCAN": -0.35, "PBEsol": -0.62, "RPBE": -0.31}, {"member": "Re", "note": "Its record lists a doubt.", "r²SCAN": -0.53, "RPBE": -0.49}, {"member": "Ir", "note": "The guest's places with and without the vacancy are 1.3 Å apart, so the difference between two sites might count as binding."}, {"member": "Pt", "note": "Its record lists a doubt.", "r²SCAN": 0.61, "PBEsol": 0.86, "RPBE": 0.56}, {"member": "Au", "note": "The guest hardly rests at its start, as its path rises by under 0.05 eV, on the band or in the single points."}, {"member": "Bi", "r²SCAN": 0.23, "PBEsol": -0.23, "RPBE": 0.18}]}]}